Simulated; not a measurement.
{"formula": "Y6As2P3Se", "space_group": "C2/m", "property": "orbital make-up of the electronic states", "method": {"name": "r²SCAN, with Löwdin's projections of the states", "program": "our DFT code", "known_error": "In our tests on 61 crystals, our DFT code and VASP agreed within 0.05 eV on a centre and 1 point on a share nine times in ten, but another choice of orbitals often changes a share by 10 to 60% of itself, and typically moves a centre by 0.1 eV, or by 0.3 for an early metal's d and 0.7 for a metal's p."}, "notes": ["Our DFT code projects the states on free atoms' orbitals, made orthogonal by Löwdin's method, and our own script averages over energy, so counts and shares are approximate.", "A shell's centre is the mean energy of the middle 80% of its filled states, over all its element's atoms, and its marks are the means around their 10% and 90% points. Its count includes its share of the bonds, so a formally empty shell has one too.", "Energies are from the Fermi level, and states are counted down to −17 eV. A shell may have gaps between its marks, so its centre is a mean and needn't be a level. Weight in a distant band can pull a mark far out, and the centre too.", "Densities of states are of both spins, and are converged to about 5%, except beside narrow peaks and in dips. Those at the Fermi level are averaged over about 0.1 eV, so beside a steep edge they take in its tail.", "The rest of the states lies in shells that aren't named, such as most elements' outer s, or in no orbital, as between the atoms. Most metals' empty p shells aren't projected on, so their neighbours' counts and shares take in part of that weight.", "The d shell of Y is wide enough to take in part of the neighbours' states, so its weight in the filled states and at the Fermi level can be too high.", "These states are calculated without spin–orbit coupling, which would split Se 4p."], "values": {"filled_shells": {"Y 4d": {"electrons_per_atom": 2.0, "centre_eV": null, "lower_mark_eV": null, "upper_mark_eV": -1.4}, "As 4s": {"electrons_per_atom": 1.5, "centre_eV": -10.87, "lower_mark_eV": -11.3, "upper_mark_eV": -10.1}, "As 4p": {"electrons_per_atom": 4.0, "centre_eV": -2.73, "lower_mark_eV": -4.2, "upper_mark_eV": -1.7}, "P 3p": {"electrons_per_atom": 4.0, "centre_eV": -3.0, "lower_mark_eV": -4.3, "upper_mark_eV": -2.0}, "Se 4p": {"electrons_per_atom": 4.7, "centre_eV": -4.5, "lower_mark_eV": -5.3, "upper_mark_eV": -3.0}}, "states_at_the_fermi_level_per_eV_per_atom": 0.16, "mean_states_per_eV_per_atom_in_ranges_from_the_fermi_level": {"−1.5 to 0 eV": 0.1, "−0.3 to 0 eV": 0.14, "0 to 0.3 eV": 0.21, "0 to 1.5 eV": 0.34}, "shares_at_the_fermi_level_percent": {"Y 4d": 80, "P 3p": 7, "As 4p": 6, "Se 4p": 2, "the rest": 5}, "states_at_the_fermi_level_per_eV_per_atom_of_its_element": {"Y 4d": 0.26, "As 4s": 0.001, "As 4p": 0.058, "P 3p": 0.047, "Se 4p": 0.041}}, "structure": {"cell": {"a": 17.704, "b": 4.055, "c": 8.127, "beta": 103.37}, "sites": [["Y", "4i", 0.1658, 0, 0.0865], ["Y", "4i", 0.1708, 0, 0.5814], ["Y", "4i", 0.4986, 0, 0.7614], ["As", "4i", 0.3343, 0, 0.1686], ["P", "2a", 0, 0, 0], ["P", "4i", 0.3347, 0, 0.6662], ["Se", "2c", 0, 0, 0.5]], "relaxed_in": "r²SCAN", "starting_structure": "a calculated one from the Alexandria database"}, "ground_state": {"method": "r²SCAN", "program": "our DFT code", "energy_above_hull_meV_per_atom": 4, "magnetic_order": "none"}, "notes_on_the_results": {"notes": ["Part of Y 4d lies far down, among the s bands, which pull its lower mark down to −9.4 eV, and can pull its centre too, which comes out at −3.54 eV, so neither is given as a value.", "Within 1.5 eV of the Fermi level the density of states, per eV and atom and averaged over about 0.1 eV, is highest (0.50) at the upper end of that range. Within 1.5 eV of the Fermi level it is lowest (0.052) at −0.85 eV."]}, "run_times": {"this_property": ["Our DFT code, r²SCAN single point with density of states (12 atoms, 405 k-points, 2,601-point k-mesh for the density of states): 92 s on 16 vCPUs (AMD EPYC)."]}}